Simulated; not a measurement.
{"formula": "Pt5Cu6Zn", "space_group": "Immm", "property": "Bader charges", "method": {"name": "r²SCAN, with Bader's analysis of the density", "program": "our DFT code", "known_error": "In our tests on over 100 crystals, our DFT code's and VASP's mean charges of an element differed by 0.01 e in the median, and by about 0.3 e at most, in perchlorates, where our DFT code's match a calculation with all the electrons."}, "notes": ["Sites are numbered by element in the order of the structure's list, and are given only where an element's atoms differ by 0.05 e or more.", "A Bader charge is not an oxidation state: in a salt it's usually smaller, and in an alloy it also counts how the atoms share the space.", "Our own script averages the atoms' charges, and gives any maximum of the density on a bond between two like atoms of a non-metal or metalloid to those atoms.", "Electrons between the atoms, as in an electride, count as an atom's unless the density has a maximum there.", "The values leave out spin–orbit coupling."], "structure": {"cell": {"a": 3.828, "b": 7.277, "c": 11.475}, "sites": [["Pt", "2a", 0, 0, 0], ["Pt", "4i", 0, 0, 0.3434], ["Pt", "4j", 0.5, 0, 0.1691], ["Cu", "4h", 0, 0.2543, 0.5], ["Cu", "8l", 0, 0.2483, 0.1677], ["Zn", "2d", 0.5, 0, 0.5]], "relaxed_in": "r²SCAN", "starting_structure": "a calculated one from the Alexandria database"}, "values": {"mean_charges_e": {"Pt": -0.5, "Cu": 0.33, "Zn": 0.52}, "charges_of_unlike_sites_e": {"Pt1": -0.43, "Pt2": -0.61, "Pt3": -0.43}, "mean_basin_volumes_Å3": {"Pt": 17.2, "Cu": 10.5, "Zn": 10.9}}, "ground_state": {"method": "r²SCAN", "program": "our DFT code", "energy_above_hull_meV_per_atom": 31, "magnetic_order": "none"}, "run_times": {"this_property": ["Our DFT code, r²SCAN single point with Bader charges (12 atoms, 540 k-points): 48 s on 4 vCPUs (AMD EPYC)."]}}